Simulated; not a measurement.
{"formula": "MnO2", "space_group": "P4_2/mnm", "property": "Raman spectrum", "method": {"name": "harmonic modes at Γ, from force constants by displacements in r²SCAN+U", "program": "The DFT code, with our own scripts for the modes and their symmetries", "known_error": "In our tests on 11 magnets with a gap, ten of them with a U, half of 62 measured Raman lines were met within 1.2%, and nine in ten within 3.8%."}, "notes": ["Only a few kinds of bond are examined in naming a mode's motion, so it may also stretch others.", "Scattering by magnons is left out.", "The remaining notes are on the crystal's structure and ground state.", "In our tests on oxides, the gap in r²SCAN with a U missed measured ones by 0.5 eV on average, and was about as often too wide as too narrow.", "r²SCAN+U can choose the wrong magnetic order, or give one to a crystal that really has none."], "values": {"lines_allowed_by_symmetry": 4, "strongest_line_cm-1": null, "strongest_line_percent_of_area": null, "strongest_line_efficiency_1e-9_per_cm_per_sr": null, "total_efficiency_1e-9_per_cm_per_sr": null, "lines": [{"frequency_cm-1": 124, "symmetry": "B1g", "kinetic_energy_and_motion": "O 100%"}, {"frequency_cm-1": 548, "symmetry": "Eg", "kinetic_energy_and_motion": "O 100%"}, {"frequency_cm-1": 705, "symmetry": "A1g", "kinetic_energy_and_motion": "O 100%; stretches Mn–O"}, {"frequency_cm-1": 800, "symmetry": "B2g", "kinetic_energy_and_motion": "O 100%; stretches Mn–O"}], "optical_modes_by_where_symmetry_allows_them": {"Raman": "A1g + B1g + B2g + Eg", "infrared": "A2u + 3Eu", "neither Raman nor infrared": "A2g + 2B1u"}}, "structure": {"cell": {"a": 4.387, "c": 2.88}, "sites": [["Mn", "2a", 0, 0, 0], ["O", "4f", 0.3052, 0.3052, 0]], "relaxed_in": "r²SCAN+U (U = 1.7 eV on Mn)", "starting_structure": "a measured one from the Crystallography Open Database"}, "ground_state": {"method": "r²SCAN+U", "program": "dft", "energy_above_hull_meV_per_atom": 0, "magnetic_order": "antiferromagnetic"}, "notes_on_the_results": {"notes": ["The lines' areas aren't calculated. The DFT code gives a magnet's only in a GGA, and in PBEsol without a U this one has no gap, or almost none.", "A separate calculation of its harmonic spectrum, by frozen waves, found no imaginary mode at its own wavevectors."]}, "run_times": {"this_property": ["r²SCAN+U finite-difference Γ-point phonons with their ground state (6 atoms, 648 k-points, spin-polarised): 2.0 min on 16 vCPUs (AMD EPYC).", "PBEsol single point (6 atoms, 160 k-points, spin-polarised): 6 s on 4 vCPUs (AMD EPYC).", "Together these used 33 vCPU-minutes."]}}